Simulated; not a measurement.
{"formula": "C13H7CdNO5", "space_group": "P-1", "property": "band gap", "method": {"name": "HSE06, without phonons or spin–orbit coupling, but for the values that name the coupling", "program": "dft", "known_error": "In our tests on 150 semiconductors to which it gave 1 to 4 eV, HSE06 missed the measured gap by 0.3 eV on average, and was up to about 1 eV too narrow in ionic ones."}, "notes": ["Coordinates of k are in the reciprocal axes of the conventional cell."], "structure": {"cell": {"a": 7.448, "b": 8.368, "c": 8.94, "alpha": 83.48, "beta": 77.83, "gamma": 82.14}, "sites": [["N", "2i", 0.0247, 0.2159, 0.0774], ["H", "2i", 0.0669, 0.4349, 0.7364], ["H", "2i", 0.1073, 0.0203, 0.7188], ["H", "2i", 0.2102, 0.7826, 0.7469], ["H", "2i", 0.2465, 0.2426, 0.8932], ["H", "2i", 0.3915, 0.1938, 0.0765], ["H", "2i", 0.4095, 0.6007, 0.8966], ["H", "2i", 0.4381, 0.0068, 0.7678], ["Cd", "2i", 0.313, 0.4273, 0.4152], ["C", "2i", 0.0003, 0.6159, 0.1525], ["C", "2i", 0.0303, 0.7494, 0.4619], ["C", "2i", 0.0393, 0.9862, 0.2683], ["C", "2i", 0.1012, 0.2795, 0.9344], ["C", "2i", 0.1297, 0.1005, 0.1661], ["C", "2i", 0.1357, 0.8728, 0.3575], ["C", "2i", 0.1577, 0.7387, 0.8642], ["C", "2i", 0.1925, 0.5709, 0.0978], ["C", "2i", 0.2663, 0.6375, 0.9472], ["C", "2i", 0.3195, 0.1021, 0.1516], ["C", "2i", 0.3259, 0.8732, 0.3433], ["C", "2i", 0.4156, 0.9884, 0.2399], ["C", "2i", 0.4392, 0.7549, 0.4352], ["O", "2i", 0.1192, 0.6314, 0.5266], ["O", "2i", 0.1428, 0.2289, 0.5219], ["O", "2i", 0.2947, 0.4726, 0.173], ["O", "2i", 0.4501, 0.7842, 0.5668], ["O", "2i", 0.4709, 0.3683, 0.6297]], "relaxed_in": "r²SCAN+rVV10", "starting_structure": "a measured one from the Crystallography Open Database"}, "values": {"band_gap_eV": 3.97, "gap_type": "indirect, but nearly direct", "valence_top_at": "Γ", "conduction_bottom_at": "zone-boundary point k = (0, 0.5, 0)", "least_direct_gap_eV": 4.0, "least_direct_gap_at": "zone-boundary point k = (0, 0.5, 0)", "band_gap_with_spin_orbit_eV": 3.97}, "ground_state": {"method": "r²SCAN+rVV10", "program": "dft", "energy_above_hull_meV_per_atom": 214, "band_gap_eV": 3.17, "magnetic_order": "none"}, "notes_on_the_results": {"notes": ["Spin–orbit coupling doesn't change the gap in r²SCAN on this structure, and so is taken not to change HSE06's.", "The remaining notes are on the crystal's structure and ground state.", "Its volume ends 6% smaller than in the measured structure from which it began. The calculation leaves out thermal and zero-point expansion."]}, "run_times": {"this_property": ["HSE06 single point with band energies (54 atoms, 12 k-points, bands at 8 k-points): 63 s on 16 vCPUs (AMD EPYC).", "r²SCAN single point, 2 runs (54 atoms): 10 s (3×3×3 k-mesh) and 21 s (80 k-points) on 16 vCPUs (AMD EPYC).", "r²SCAN single point with band energies, 2 runs (54 atoms, 3×3×3 k-mesh): 20 s (bands at 45 k-points) and 35 s (bands at 85 k-points) on 16 vCPUs (AMD EPYC).", "r²SCAN+SOC single point with band energies (54 atoms, 3×3×3 k-mesh, with a search for the band edges over many further k-points): 39 s on 16 vCPUs (AMD EPYC).", "Together these used 50 vCPU-minutes.", "Of these, the runs added for a study of the band edges with spin–orbit coupling (methods run: r²SCAN, r²SCAN+SOC) used 33 vCPU-minutes.", "A calculation may also rest on runs that weren't added for it."]}}